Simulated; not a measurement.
{"property": "capture of carriers at a defect's level", "host": "α-Al₂O₃", "formula": "Al2O3", "space_group": "R-3c", "defect": "Ca on a site of Al next to a vacancy of Al", "symbol": "Ca_Al–v_Al", "level": "(+3/+2)", "method": "Every value is calculated by DFT, and not measured, in our plane-wave PAW DFT code. Each is under its method's name: the screened hybrid HSE06; DD-r²SCAN, which is r²SCAN with a share of 1/ε∞ = 0.322 of unscreened exact exchange; the middle-range hybrid HISS; or plain r²SCAN, whose gap is too narrow. The cell has 190 sites, on r²SCAN's lattice, with one mean-value k-point and smooth cutoffs centred on 510 eV (HSE06 and HISS) and 540 eV (DD-r²SCAN and r²SCAN). Each charge's start came from a search of many sites, shapes and spins in r²SCAN and HSE06, on an earlier build. HSE06 relaxed those starts. To find two states that a downhill path joins, one charge's structure is then given the other charge and relaxed. Each method relaxed both states at those spins, and followed each along the line through the minima, with closed shells kept unpolarised. Lower electronic states were searched for at both minima's structures, and not at the other points. The points take a looser SCF tolerance than the default, which moved a test's energy by under 0.2 meV. Where the carrier leaves its orbital on the defect, the difference of the two curves is extended as a straight line. Levels have Kumagai and Oba's correction (Phys. Rev. B 89, 195205), and count from that method's own band edges. The ions beyond the cell are added, as a second vibration that a point charge displaces, to the relaxation energies, Huang–Rhys factors, light, barriers and cross-sections. Cross-sections follow Alkauskas, Yan and Van de Walle (Phys. Rev. B 90, 075202), on each method's anharmonic curves. All take HSE06's electron–phonon coupling with the bands within 26 meV of the edge, uncorrected for the cell's charge, and a point charge's Sommerfeld factor at HSE06's harmonic mean mass. That analysis is by our own code. There is no spin–orbit coupling, dispersion term, vibrational entropy or narrowing of the gap by vibrations.", "lab_check": {"result": "This kind missed most of the marks that were set before it was compared with measurements. Only its levels passed. The figures are HSE06's, mostly for Si, Ge and GaN, and no gate oxide or silicon nitride was checked.", "levels": "Passed in HSE06 and DD-r²SCAN, and missed in the other two. 55 of 57 were found, and missed by 0.13 eV on average (10% of the gap), and by up to 0.67. DD-r²SCAN's missed by 0.13, HISS's by 0.18 and r²SCAN's by 0.28. Differences within a host missed by 0.14 eV, which is 90% of their mean size, though those over 0.2 eV had the right sign in 93% of pairs. The only three in oxides (Ga₂O₃ and ZnO) were all about 0.4 eV too shallow (34 to 71% of their depth). HSE06's gaps of GaN and AlN are 8% too narrow, and the other hybrids' 5 to 16% too wide. Oxides' gaps may be further off.", "relaxation_energies": "Missed. 20 were too large by 0.17 eV on average (53% of the measured mean), as an offset and not a factor, and the other hybrids' were larger still. In GaN about 0.07 eV of that comes from how the measured ones are defined. Changes within a host were good to 28%, and those over 0.1 eV had the right sign in 96% of pairs. Ten phonon energies were 37% too low, largely as they leave out the ions beyond the cell.", "light": "Missed. All 16 energies were too low, by 0.45 eV on average (17%; DD-r²SCAN's missed by 12% and HISS's by 11%) and by up to 1.3 in ZnO, though changes over 0.2 eV within a host all had the right sign. Ten widths in GaN were within 11% on average, but their order was unreliable.", "cross_sections": "Missed badly. 30 of 44 got a value. The 16 that release under three times their relaxation energy were off by a median factor of 10, and by up to 10⁵. The other 14 were off by a median factor of about 6,000, and by up to 10¹⁰ or more, nearly all too low, as were all 7 at attractive centres.", "barriers": "Missed. The cross-sections' own had a value for only 11, which missed by 0.02 eV on average, or as much as their size. Of the 16 classical barriers on the curves, 8 were under 0.1 eV, and the rest were 0.12 to 2.3 eV. So a high barrier or a small cross-section here doesn't show that the real capture is slow."}, "known_error": "A random sample, of 69 levels of 25 defects, was repeated in HSE06 in a cell about twice as large, at one k-point. In gaps over 2 eV the levels moved by 0.3% of the gap on average, the relaxation energies by 1.5% of their mean and the barriers by 5% of theirs. In narrower gaps those were 1.3%, 7% and 27%, the last mostly in a few cases. Cross-sections typically moved under twofold, but at worst by over 10⁵ (in Ge). By the later, fuller set of those repeats, about one in nine distances between the minima, and one in seven Huang–Rhys factors, moved by 10% or more. Searching 26 crossings in all coordinates changed their barriers by about 20% of their mean, and lowered 5 by over 0.1 eV. In a small cell, VASP's HSE06 repeated 172 sums of the two relaxation energies to 0.3% of their mean in the wider gaps, and to 0.5% in the narrower. In one more it ended in another electronic state, and was 55% higher. A barrier that rests on an extended curve is rough. Searching 61 defects again, with three times the random moves, found a lower state at 7 of their 183 stable charges (4%).", "definitions": "Q is the mass-weighted distance along the straight line from the higher charge's minimum (x = 0) to the lower's (x = 1). A charge's relaxation energy is its energy at the other's structure above its own minimum. Its phonon energy is from the cell's curvature along Q about that minimum, and its Huang–Rhys factor counts the phonons in its relaxation. A barrier on the curves is the least classical energy at which the two states meet, with the carrier at its band's edge. Tunnelling or a crossing off the line can make a real activation energy far lower, and a repulsive centre's field adds to it. Marcus's is (released − λ)²/4λ, for the mean relaxation energy λ, where the two are within twofold. A capture is inverted if it releases more than the final charge's relaxation energy. Light's energies are vertical ones, between the level and that band's edge. They're given where they lie in the gap and both charges keep the carrier on the defect, and don't show that it glows. A width is at half height, for a Gaussian. It takes one vibration along the line for all those in the cell, and so is narrower than they would give wherever soft and stiff ones both take part. A cross-section is for direct capture by many phonons alone, into one final structure, and is the coefficient over √(3kT/m), with the density-of-states mass. It leaves out capture through excited or hydrogen-like states, other vibrations, Auger capture and light, so a real one can be far larger. The carrier is taken to be in its band, though many oxides trap holes by themselves. A host's atom between the sites, with an empty site beside it, has sometimes just swung aside by about 1 Å, with its bonds whole. A small v is a vacancy.", "notes_with_values_in_HSE06_unless_they_name_another_method": ["Some of these results are doubtful; see the notes after them."], "band_gap_eV": {"HSE06": 8.11, "DD-r²SCAN": 10.15, "HISS": 9.45, "r²SCAN": 7.15}, "level_above_valence_band_eV": {"HSE06": 0.15, "DD-r²SCAN": 1.13, "HISS": 0.58, "r²SCAN": -0.44}, "distance_between_the_minima_u½Å": {"HSE06": 1.73, "DD-r²SCAN": 2.14, "HISS": 2.11, "r²SCAN": 1.37}, "longest_move_of_an_atom_Å": {"HSE06": 0.17, "DD-r²SCAN": 0.2, "HISS": 0.19, "r²SCAN": 0.12}, "part_of_each_relaxation_energy_from_ions_beyond_the_cell_eV": 0.39, "states": [{"charge": 3, "net_spin_μB": 5, "structure_in_HSE06": "One Ca lies 0.37 Å from a 6-fold site of Al, with 6 O at 2.10 to 2.36 Å. A 6-fold site of Al is empty, 2.74 Å from the Ca. Of the host's other atoms, these have drawn together: O–O from 2.73 to 1.29 Å. Of the host's other atoms, these have drawn apart: O–Al from 1.97 to 2.69 Å and O–Al from 1.97 to 2.60 Å.", "relaxation_is_a_rough_one_from_an_extended_curve_in": "HSE06 and r²SCAN", "relaxation_energy_eV": {"HSE06": 1.36, "DD-r²SCAN": 1.49, "HISS": 1.45, "r²SCAN": 0.64}, "phonon_energy_meV": {"HSE06": 52, "DD-r²SCAN": 50, "HISS": 50, "r²SCAN": 39}, "Huang_Rhys_factor": {"HSE06": 22.0, "DD-r²SCAN": 25.0, "HISS": 25.0, "r²SCAN": 9.9}}, {"charge": 2, "net_spin_μB": 4, "structure_in_HSE06": "One Ca lies 0.37 Å from a 6-fold site of Al, with 6 O at 2.07 to 2.39 Å. A 6-fold site of Al is empty, 2.72 Å from the Ca. Of the host's other atoms, these have drawn together: O–O from 2.73 to 1.29 Å. Of the host's other atoms, these have drawn apart: O–Al from 1.97 to 2.65 Å and O–Al from 1.97 to 2.63 Å.", "relaxation_energy_eV": {"HSE06": 1.52, "DD-r²SCAN": 1.88, "HISS": 1.88, "r²SCAN": 0.8}, "phonon_energy_meV": {"HSE06": 61, "DD-r²SCAN": 56, "HISS": 56, "r²SCAN": 57}, "Huang_Rhys_factor": {"HSE06": 22.0, "DD-r²SCAN": 30.0, "HISS": 30.0, "r²SCAN": 11.0}}], "electron_capture": {"reaction": "Ca_Al–v_Al(+3) + e⁻ → Ca_Al–v_Al(+2)", "centre": "attractive", "energy_released_eV": {"HSE06": 7.97, "DD-r²SCAN": 9.02, "HISS": 8.87, "r²SCAN": 7.59}, "barrier_rests_on_an_extended_curve_in": "HSE06, DD-r²SCAN, HISS and r²SCAN", "barrier_on_the_curves_eV": {"HSE06": "over 2.5", "DD-r²SCAN": "over 2.5", "HISS": "over 2.5", "r²SCAN": "over 2.5"}, "Marcus's_barrier_eV": {"HSE06": "over 2.5", "DD-r²SCAN": "over 2.5", "HISS": "over 2.5", "r²SCAN": "over 2.5"}, "emitted_light_eV": {"HSE06": 6.45, "DD-r²SCAN": 7.14, "HISS": 6.99, "r²SCAN": 6.79}, "its_width_at_0_K_eV": {"DD-r²SCAN": 0.8, "HISS": 0.81, "r²SCAN": 0.54}, "no_cross_section": "No usable electron–phonon coupling was obtained."}, "hole_capture": {"reaction": "Ca_Al–v_Al(+2) + h⁺ → Ca_Al–v_Al(+3)", "centre": "repulsive", "energy_released_eV": {"HSE06": 0.15, "DD-r²SCAN": 1.13, "HISS": 0.58, "r²SCAN": -0.44}, "barrier_rests_on_an_extended_curve_in": "HSE06, DD-r²SCAN and r²SCAN", "barrier_on_the_curves_eV": {"DD-r²SCAN": 0.04}, "Marcus's_barrier_eV": {"HSE06": 0.29, "DD-r²SCAN": 0.05, "HISS": 0.18, "r²SCAN": 0.47}, "absorbed_light_that_frees_the_carrier_eV": {"HSE06": 1.67, "DD-r²SCAN": 3.01, "HISS": 2.46, "r²SCAN": 0.36}, "no_cross_section": "No usable electron–phonon coupling was obtained."}, "agreement_between_methods": {"the_level_lies": {"in the gap's lower half": "HSE06, DD-r²SCAN and HISS", "outside the gap": "r²SCAN"}, "the_lower_barrier_on_the_curves_is": {"the hole's": "HSE06, DD-r²SCAN, HISS and r²SCAN"}, "the_electron's_capture_is": {"inverted": "HSE06, DD-r²SCAN, HISS and r²SCAN"}, "the_hole's_capture_is": {"not inverted": "HSE06, DD-r²SCAN, HISS and r²SCAN"}, "range_of_λ_among_the_hybrids_as_percent_of_its_mean": 15}, "atoms_in_HSE06": {"orbital_that_takes_the_carrier": "By Löwdin's projections at x = 0.5 and one k-point, which can make like atoms differ, it has 40% on O7 (mostly p) and 35% on O13 (mostly p), and 11% on the half of the atoms that is furthest from the defect.", "bonds_and_near_distances_that_change_most_Å_from_+3_to_+2": ["O7–O13 2.14 → 2.37", "O13–Al1 2.163 → 2.003", "O13–Al3 1.955 → 1.803", "O11–Ca1 2.920 → 3.011", "O7–Ca1 2.163 → 2.074", "Al1–O12 1.806 → 1.893", "Al2–O14 1.899 → 1.984", "O1–O4 3.607 → 3.570", "O2–O3 3.485 → 3.514", "O2–O8 2.595 → 2.623"], "shortest_distances_between_a_vacancy's_neighbours_Å": ["O–O 1.29 → 1.29 (2.73 in the perfect crystal)", "O–O 2.46 → 2.45 (2.53 in the perfect crystal)", "O–O 2.59 → 2.62 (2.62 in the perfect crystal)", "O–O 2.72 → 2.70 (2.53 in the perfect crystal)", "O–O 2.78 → 2.76 (2.62 in the perfect crystal)", "O–O 2.81 → 2.80 (2.62 in the perfect crystal)"], "columns": "atom | place at x = 0, in Å from the defect's middle | move to x = 1, in Å | moments at x = 0 and 1, in μB | Bader charges likewise", "nearest_atoms": ["Ca1 | 0.01 -1.30 0.41 | -0.07 0.01 -0.01 | 0.04 0.02 | 1.58 1.57", "O1 | -1.22 0.47 0.30 | -0.01 0.04 -0.03 | 0.45 0.47 | -0.45 -0.44", "O2 | -1.63 1.14 -0.72 | -0.03 0.03 -0.04 | 0.42 0.41 | -0.51 -0.53", "O3 | 1.39 1.25 1.02 | -0.02 0.03 0.01 | 0.05 0.05 | -1.67 -1.67", "O4 | 1.01 2.84 -1.26 | 0.00 0.00 0.00 | 0.73 0.73 | -1.05 -1.06", "O5 | 0.85 -0.29 -1.39 | -0.02 0.02 -0.01 | 0.77 0.77 | -0.97 -0.97", "O6 | -1.07 -3.02 0.94 | -0.01 -0.02 0.00 | 0.00 0.00 | -1.67 -1.67", "O7 | 2.08 -1.64 0.97 | -0.16 0.07 -0.01 | 0.40 0.01 | -1.34 -1.67", "O8 | -0.87 2.74 1.18 | -0.01 0.01 0.01 | 0.68 0.67 | -1.10 -1.11", "O9 | -1.52 -1.51 -1.35 | -0.02 -0.01 -0.02 | 0.01 0.00 | -1.67 -1.68", "O10 | 0.79 -2.70 -1.32 | 0.00 0.00 0.00 | 0.09 0.09 | -1.62 -1.63", "O11 | 0.84 -0.13 2.96 | 0.01 0.04 0.06 | 0.01 0.00 | -1.71 -1.72", "O12 | 0.67 -2.91 3.04 | 0.03 -0.01 0.00 | 0.00 0.00 | -1.72 -1.72", "Al1 | 2.34 -2.86 2.34 | 0.07 0.05 -0.12 | 0.01 0.00 | 2.59 2.59", "O13 | 3.87 -2.80 0.82 | 0.03 -0.07 0.07 | 0.45 0.00 | -1.32 -1.72", "Al2 | 4.78 -1.38 0.01 | -0.04 -0.08 0.06 | 0.01 0.00 | 2.59 2.59", "O14 | 5.48 -0.16 -1.26 | 0.00 -0.02 0.01 | 0.00 0.00 | -1.72 -1.72", "Al3 | 4.78 -4.24 1.79 | -0.01 0.03 -0.05 | 0.02 0.00 | 2.59 2.59"]}, "curves_in_HSE06": {"columns": "x | Q in u½Å | the cell's energy in eV above its own minimum, of Ca_Al–v_Al(+3) | of Ca_Al–v_Al(+2). Brackets mark a point that the curve leaves out, as one charge's electrons are changing their state there or before it, and a dash one that wasn't obtained.", "points": ["-1.56 | -2.71 | 2.609 | –", "-1.16 | -2.01 | 1.407 | –", "-0.77 | -1.33 | 0.608 | –", "-0.39 | -0.68 | 0.152 | (1.330)", "0.00 | 0.00 | 0.000 | (1.123)", "0.25 | 0.43 | 0.059 | 0.728", "0.50 | 0.87 | 0.224 | 0.329", "0.75 | 1.30 | (0.459) | 0.083", "1.00 | 1.73 | (0.661) | 0.000", "1.33 | 2.29 | (0.858) | 0.145", "1.66 | 2.87 | – | 0.608", "1.99 | 3.45 | – | 1.409", "2.34 | 4.04 | – | 2.612"]}, "host_crystal": {"primitive_cell_Å": ["-4.7596 0.0000 0.0000", "2.3798 -4.1219 0.0000", "-2.3798 1.3740 4.3321"], "supercell_matrix": [[-2, -3, -1], [0, 2, -1], [3, 0, -1]], "nearest_image_Å": 12.7, "means_over_directions_in_r²SCAN": {"optical_permittivity": 3.1, "static_permittivity": 10.1, "mean_longitudinal_optical_phonon_meV": 108}, "masses_of_one_band_and_valley_in_HSE06": {"electron": {"density_of_states": 0.38, "harmonic_mean": 0.38}, "hole": {"density_of_states": 2.1, "harmonic_mean": 0.9}}}, "notes_on_the_results": {"notes_with_values_in_HSE06_unless_they_name_another_method": ["The search for starts, in HSE06 or r²SCAN, met a state well under its own lowest Ca_Al–v_Al(+3), at this charge or another, in which the host had rearranged further or another defect had formed. That state wasn't taken as a start.", "In the search for starts Ca_Al–v_Al(+3) had another spin within 0.1 eV, so its spin is undecided.", "This Ca_Al–v_Al(+2) lies 0.16 eV above the lowest that was found at that charge, which has a net spin of 2 μB against this one's 4 and is no longer the defect as it's named. The level between the two charges' lowest states is at -0.02 eV from the valence band's edge.", "The search for starts, in HSE06 or r²SCAN, met a state well under its own lowest Ca_Al–v_Al(+2), at this charge or another, in which the host had rearranged further or another defect had formed. That state wasn't taken as a start.", "One carrier changes the net spin by only 1 μB, so no single capture joins the two charges' lowest states.", "In HSE06, DD-r²SCAN and HISS the carrier changes its orbital on the defect between the minima. The curves keep to one orbital, so barriers beyond that change are less sure.", "In DD-r²SCAN and HISS the charge correction of Ca_Al–v_Al(+3) is large or fits poorly, so the level is less sure.", "In r²SCAN the level lies outside the gap, so one of the two charges would give up its carrier to a band."]}, "run_times": ["HSE06 relaxation and search for lower electronic states in our DFT code, 3 runs (189 atoms): 32 to 48 s each on one H100.", "HSE06 in our DFT code: both charges' relaxations, the points of both curves, and the searches for lower electronic states (189 atoms): 218 s on one H100.", "HSE06 relaxation of the perfect supercell, and band edges in the primitive cell, in our DFT code (190 atoms): 22 s on one H200.", "HSE06 electron–phonon couplings with the band edges in our DFT code (189 atoms): 198 s on one H100.", "DD-r²SCAN in our DFT code: both charges' relaxations, the points of both curves, and the searches for lower electronic states (189 atoms): 322 s on one H100.", "DD-r²SCAN relaxation of the perfect supercell, and band edges in the primitive cell, in our DFT code (190 atoms): 14 s on one H200.", "HISS in our DFT code: both charges' relaxations, the points of both curves, and the searches for lower electronic states (189 atoms): 311 s on one H100.", "HISS relaxation of the perfect supercell, and band edges in the primitive cell, in our DFT code (190 atoms): 28 s on one H200.", "r²SCAN in our DFT code: both charges' relaxations, the points of both curves, and the searches for lower electronic states (189 atoms): 1,387 s on 32 vCPUs (AMD EPYC 9755).", "r²SCAN relaxation of the perfect supercell, and band edges in the primitive cell, in our DFT code (190 atoms): 12 s on 32 vCPUs (AMD EPYC)."]}